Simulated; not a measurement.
{"formula": "KLaPo2", "space_group": "R-3m", "property": "refractive index and optical absorption", "method": {"name": "r²SCAN+rVV10 by independent particles, moved to HSE06's gap, without excitons, local fields, phonons or spin–orbit coupling", "program": "dft", "known_error": "In our tests on 54 crystals with direct gaps over 1.2 eV, it missed the refractive index measured below the gap by 3% on average, while Abbe numbers were about a quarter too high, and absorption near the edge was often only half the measured."}, "notes": ["If p, d or f levels of Po form a band edge, spin–orbit coupling mixes them, which can shrink the spread between polarisations. r²SCAN+rVV10 misplaces the f levels of La, so the transitions from or to them are unreliable.", "The onsets share the error of HSE06's gap. We have no test against measurement on compounds of Po or At, and in our tests on 56 of Tl, Pb or Bi, HSE06 without spin–orbit coupling missed the measured gap by 0.5 eV on average, and was usually too wide.", "Coordinates of k are in the reciprocal axes of the conventional cell.", "The remaining notes are on the crystal's structure and ground state.", "Nearly all the compounds of Po from which the hull is built are copies of like elements' compounds, so a missing competing phase is likelier than usual.", "Without spin–orbit coupling, the gap in r²SCAN+rVV10 of a compound of Pb, Bi or Po can be far wider than the real one, as it is in PbTe and Bi₂Te₃.", "With spin–orbit coupling a gap in r²SCAN+rVV10 is usually too narrow, so it needn't be nearer the real one than the gap without."], "caution": "Some of these results are doubtful; see the notes after them.", "values": {"refractive_index_at_long_wavelengths": 2.59, "electronic_permittivity": 6.71, "refractive_index_at_589_nm": 2.99, "refractive_index_at_589_nm_by_polarisation": {"across c": 3.11, "along c": 2.75}, "birefringence_at_long_wavelengths": 0.185, "birefringence_at_589_nm": 0.357, "abbe_number": null, "onset_of_direct_absorption_at_1_per_μm_eV": 2.58, "onset_above_band_gap_eV": 0.68, "onset_of_direct_absorption_at_10_per_μm_eV": 2.69, "direct_absorption_at_589_nm_per_μm": 0, "efficiency_of_an_ideal_solar_cell_0.5_μm_thick_by_direct_absorption_percent": 7.6}, "structure": {"cell": {"a": 4.772, "c": 24.775}, "sites": [["K", "3a", 0, 0, 0], ["La", "3b", 0, 0, 0.5], ["Po", "6c", 0, 0, 0.241]], "relaxed_in": "r²SCAN+rVV10", "starting_structure": "a guess, made by putting other elements into another crystal's structure, with its cell estimated from like compounds, by learned potentials and a fit to DFT's volumes"}, "ground_state": {"method": "r²SCAN+rVV10", "program": "dft", "energy_above_hull_meV_per_atom": 0, "magnetic_order": "none"}, "notes_on_the_results": {"notes": ["Every transition is moved up by 0.32 eV, which makes the least direct gap 2.58 eV, as in HSE06. The band gap in HSE06 is 1.90 eV, and without phonons nothing is absorbed between the two.", "The transition across r²SCAN+rVV10's least direct gap, at the zone-boundary point k = (0, 0.5, 1), is allowed: its Kane energy 2|p|²/m is 1.94 eV, as a mean over polarisations (2.9 across c and 0.00 along c). Another strong transition lies only 0.13 eV higher, and isn't counted.", "Some polarisation reaches 1 per μm at 2.58 eV, and at 2.67 eV all of them do, a spread of 0.09 eV. By axis, it is first reached at 2.58 eV across c and 2.67 eV along c.", "Up to 10 eV, the mean ε₂, smoothed by 0.1 eV, has peaks of 11 at 3.0 eV and 10 at 5.4 eV.", "The mean index rises by 0.7011 from 656 to 486 nm, for an Abbe number of 2.8, which doesn't count, since the crystal absorbs at or near those wavelengths.", "Sunlight (AM1.5G) offers 17.0 mA/cm² above the band gap of 1.90 eV, of which a film 500 nm thick on a mirror, with no reflection at its front, absorbs 5.3 by direct transitions. With only the radiative loss of a perfect absorber with that gap, a film's efficiency would be 7.6%. With so indirect a gap a real film also absorbs with a phonon's help, as silicon does, and could be far more efficient.", "Spin–orbit coupling, which is left out, narrows the least direct gap by 0.65 eV, and may move the onsets by as much. The absorption at 589 nm could then be much stronger. A solar cell's efficiency could be far from this one."]}, "run_times": {"this_property": ["HSE06 single point with band energies (4 atoms, 64 k-points, bands at 2 k-points): 22 s on 16 vCPUs (Intel Xeon).", "r²SCAN+rVV10 single point with independent-particle optics, 2 runs (4 atoms, 108 k-points): 23 s (1 k-point for the optics, 22 empty bands) and 6.3 min (40 empty bands, k·p interpolation between the k-points) on 4 vCPUs (Intel Xeon).", "Together these used 32 vCPU-minutes."]}}